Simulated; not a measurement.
{"formula": "Li2SrPaCl8", "space_group": "Cmmm", "property": "magnetic ground state among collinear orders", "method": {"name": "r²SCAN+rVV10", "program": "dft", "known_error": "On compounds of Ce, Yb and the actinides in our tests, it told rightly whether a magnet has a net moment or is an antiferromagnet in 29 of 41, and gave moments to 30 of 43 that have no magnetic order. Its competing phases and elements may have used any of our builds. Put on one zero, their energies agreed within 0.13 meV per atom in nine of ten, but about one magnetic run in fifty ended in another state."}, "notes": ["The moments are spins alone, and a site's is that within a sphere whose radius is about 0.4 of its atom's shortest bond.", "The values with spin–orbit coupling rest on a further run, with no atom moved and the spins started along c. All the others leave it out.", "Few compounds of Pa have been made, so a missing competing phase is likelier than usual.", "A partly filled 5f shell has several states in r²SCAN, and a calculation can end in one that is up to 0.1 eV per atom above the lowest, with another gap and another ranking of the magnetic orders.", "The moments on protactinium are the spins alone, without the orbital moment, which opposes the spin and is usually as large or larger. The real moments on protactinium, and their order, may be quite different, or they may vanish.", "r²SCAN puts the filled 5f levels of protactinium too high and the empty ones too low, so the real gap may be much wider than r²SCAN's, as it was by 1.5 to 2 eV in our tests of three dioxides.", "With spin–orbit coupling a gap in r²SCAN+rVV10 is usually too narrow, so it needn't be nearer the real one than the gap without."], "caution": "Some of these results are doubtful; see the notes after them.", "values": {"magnetic_order": "ferromagnetic", "kind_of_order_is_decided_in_this_method": false, "net_moment_μB_per_formula_unit": 1.0, "magnetisation_T": 0.036, "site_moments_μB": {"Pa": 0.92}, "with_spin_orbit": {"sizes_of_spin_moments_μB": {"Pa": 0.85}, "net_spin_moment_μB_per_formula_unit": 0.93}, "without_it_on_the_same_k_points": {"sizes_of_spin_moments_μB": {"Pa": 0.92}, "net_spin_moment_μB_per_formula_unit": 1.0}, "list_of_orders": [{"order": "spins opposed in half of the Pa–Pa pairs at 6.13 Å and all at 8.63 Å", "energy_meV_per_magnetic_atom": -0.1}, {"order": "spins opposed in half of the Pa–Pa pairs at 6.13 Å and none at 8.63 Å", "energy_meV_per_magnetic_atom": 0.0}, {"order": "spins opposed in none of the Pa–Pa pairs at 6.13 Å and all at 8.63 Å", "energy_meV_per_magnetic_atom": 0.0}, {"order": "parallel spins", "energy_meV_per_magnetic_atom": 0}, {"order": "spins opposed in all of the Pa–Pa pairs at 6.13 Å and all at 8.63 Å", "energy_meV_per_magnetic_atom": 0.0}]}, "structure": {"cell": {"a": 8.418, "b": 8.922, "c": 8.631}, "sites": [["Li", "4k", 0, 0, 0.1964], ["Sr", "2b", 0.5, 0, 0], ["Pa", "2c", 0.5, 0, 0.5], ["Cl", "4i", 0, 0.1869, 0], ["Cl", "4j", 0, 0.209, 0.5], ["Cl", "8o", 0.2868, 0, 0.2684]], "relaxed_in": "r²SCAN+rVV10", "starting_structure": "a calculated one from the Alexandria database"}, "ground_state": {"method": "r²SCAN+rVV10", "program": "dft", "energy_above_hull_meV_per_atom": 73}, "notes_on_the_results": {"notes": ["By their coarse meshes of k-points, the list's energies can be several meV off.", "The lowest orders that were compared lie within 1 meV per magnetic atom of each other, so in this method the crystal would order only below about 10 K, if at all, unless other pairs of spins couple more strongly.", "The magnetic order is undecided, since the lowest states are too close to rank with confidence. One of them has opposed spins and no net moment, and the values are for another.", "No state is clearly lower than this one, of those found from seven collinear starts. The list's distances and energies, per Pa, are from rougher runs with fewer k-points, on the structure relaxed from parallel spins. With the full k-points, and relaxed only where that promised a gain, the best other state lies 0.1 meV per Pa lower. That is so slight that parallel spins are shown by convention. The gap depends on the order: in r²SCAN+rVV10 and on the same k-points, another state, with opposed spins and no net moment, has a gap that is 0.06 eV wider. The list leaves out further states, from 0.0 up."]}}